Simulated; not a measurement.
{"formula": "KTcP", "space_group": "P4/nmm", "property": "optical response and colour of a metal", "method": {"name": "r²SCAN+rVV10", "program": "dft", "known_error": "In our tests on 21 metals, its reflectance near 633 nm missed the measured one by 4 percentage points in the median, but by 19 to 28 in copper, TiN and AuAl₂, and in an earlier test by 38 in VN."}, "notes": ["The spectrum is that of independent particles, without local fields or spin–orbit coupling. The free electrons' damping isn't calculated, but taken as 0.1 eV. The transitions between bands are smeared by 0.1 eV, and their lifetimes, which would smooth peaks and dips, are left out.", "A reflectance is a flat surface's at normal incidence, and the colour is that of its mirror reflection in daylight. They and ε are means over polarisations. The film is free-standing and has that mean ε, and the sunlight is AM1.5G. The sphere is far smaller than the wavelength, and a value for a range is a mean over photon energy. The dip is the lowest clear local minimum from 390 to 750 nm, and its place is only rough.", "Local fields would change ε most for light polarised perpendicular to its layers.", "The lowest plasmon is taken as the first energy at which ε₁ rises through zero with an ε₂ under 2, or under 5 if that zero is sharp. The strongest peak of energy loss can lie far higher."], "structure": {"origin_choice": 2, "cell": {"a": 3.934, "c": 10.404}, "sites": [["K", "2c", 0.25, 0.25, 0.2917], ["Tc", "2a", 0.75, 0.25, 0], ["P", "2c", 0.25, 0.25, 0.8713]], "relaxed_in": "r²SCAN+rVV10", "starting_structure": "a calculated one from the Open Quantum Materials Database"}, "values": {"unscreened_plasma_energy_of_free_electrons_eV": 3.37, "least_unscreened_plasma_energy_over_polarisations_eV": 1.68, "polarisation_of_plasmon_and_onset": "across c", "lowest_plasmon_eV": 6.82, "interband_onset_eV": null, "reflectance_percent": {"450 nm": 25, "550 nm": 24, "633 nm": 27, "650 nm": 28}, "permittivity_at_633_nm": {"ε1": 1.6, "ε2": 4.3}, "dip_in_reflectance": {"wavelength_nm": 540, "reflectance_percent": 24}, "interband_ε2": {"0.5 eV": 21, "0.75 eV": 18, "1 eV": 17, "1.25 eV": 11, "1.5 eV": 6.7, "2 eV": 4.3, "3 eV": 6.0, "5 eV": 2.9}, "colour_CIELAB": {"L*": 57, "a*": 3, "b*": -4, "C*": 5}, "sunlight_absorbed_by_an_opaque_piece_percent": 59, "daylight_through_a_10_nm_film_percent": 61, "width_of_hyperbolic_range_eV": 0.18, "absorption_of_a_small_sphere_in_water_um2_per_um3": {"400 to 700 nm": 22, "700 to 1350 nm": 13}, "mean_interband_ε2_from_800_to_2500_nm": 15}, "ground_state": {"method": "r²SCAN+rVV10", "program": "dft", "energy_above_hull_meV_per_atom": 16, "magnetic_order": "none"}, "notes_on_the_results": {"notes": ["The free electrons' plasma energy is 3.37 eV (3.9 across c and 1.7 along c). The plasmon is given for light polarised across c, where the crystal conducts best. That polarisation's ε₁ first rises through zero at 1.95 eV, but with an ε₂ of 5.0 that is too damped to count as a plasmon. The lowest zero that is sharp, or has little loss, is the plasmon at 6.82 eV. By axis, the lowest plasmons are: 6.82 eV (a zero at 1.95 eV is too damped) across c and none under 8 eV (a zero at 0.24 eV is too damped) along c.", "Up to 8 eV, the mean ε₂ of the transitions between bands has 5 peaks, of which the lowest in energy and the most prominent are 7.8 at 2.6 eV, 8.7 at 3.4 eV, 8.6 at 3.9 eV and 4.6 at 6.2 eV. For light polarised across c, the ε₂ of the transitions between bands is already over 1 at 0.3 eV, the lowest energy that is looked at, so no onset is given. A clear window, in which it stays under 1 just above the plasmon, is looked for only where the plasmon lies under 5 eV.", "At 633 nm, by axis, ε is 0.06 + 5.0i across c and 4.7 + 2.9i along c. Depending on the polarisation, it reflects 31% across c and 18% along c, a contrast of 13 points.", "Between 0.5 and 5 eV, a small sphere of it in water absorbs with its most prominent peak at 4.75 eV, where its cross-section for each volume is 68 μm² per μm³ and ε is −1.1 + 3.9i for the polarisation that absorbs most. The sphere's plasmon needs ε₁ near −3.5 and a small ε₂.", "From 1.50 eV to 1.68 eV the crystal is hyperbolic: ε₁ is negative for one polarisation and positive for another, and in both larger in size than ε₂. The loss matters least at 1.59 eV, where ε is −7.7 + 6.2i across c and 3.2 + 2.6i along c. Its lower end is set by the positive ε₁, and just beyond it ε is 2.7 + 2.7i along c. Its upper end is set by the negative ε₁, and just beyond it ε is −4.8 + 4.8i across c."]}, "run_times": {"this_property": ["r²SCAN+rVV10 single point with independent-particle optics (6 atoms, 384 k-points, 192-point k-mesh for the optics, 85 bands, k·p interpolation between the k-points): 53 s on 4 vCPUs (Intel Xeon)."]}}